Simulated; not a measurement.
{"formula": "CuSbOS", "space_group": "Pbcm", "property": "Mössbauer parameters", "of": {"nucleus": "121Sb"}, "method": {"name": "r²SCAN", "program": "dft", "known_error": "In our tests its isomer shifts missed 16 measured ones by 0.5 mm/s on average, and its quadrupole couplings missed 83 measured ones of various elements, three of them Sb's, by 10% in the median."}, "notes": ["The parameters are for atoms at rest. Velocities are for the γ ray of 37.13 keV. The coupling is eQVzz, for the ground level's tabulated quadrupole moment Q of −543 mb (Stone, IAEA, INDC(NDS)-0833, 2021). A site's number counts its element's sites in the structure's order.", "The isomer shift is against InSb, from the density at the nucleus by a straight line that is fitted to the measured shifts of 16 sites. In our tests that line put InSb itself at +0.47 mm/s, and not at zero. How well it ranks similar crystals hasn't been tested.", "Spin–orbit coupling is left out, which can move the gradients at and beside Sb. In our tests it moved some heavy elements' by next to nothing, and Bi's in Bi₂Se₃ by over half.", "The remaining notes are on the crystal's structure and ground state.", "r²SCAN puts Cu's and Ag's filled d levels too high, so such a compound's gap is typically 0.6 to 1.1 eV too narrow, and can close."], "values": {"sites": {"Sb1": {"isomer_shift_mm_per_s": -6.15, "quadrupole_coupling_mm_per_s": 11.8, "Vzz_1e21_V_per_m2": -26.9, "asymmetry": 0.31, "Vzz_axis": "along a"}, "Sb2": {"isomer_shift_mm_per_s": -5.78, "quadrupole_coupling_mm_per_s": 15.6, "Vzz_1e21_V_per_m2": -35.6, "asymmetry": 0.15, "Vzz_axis": "along b"}}, "mean_isomer_shift_mm_per_s": -5.96}, "structure": {"cell": {"a": 9.348, "b": 5.618, "c": 10.54}, "sites": [["Cu", "8e", 0.0345, 0.0934, 0.1028], ["Sb", "4c", 0.3945, 0.25, 0], ["Sb", "4d", 0.3213, 0.8055, 0.25], ["O", "8e", 0.4645, 0.5642, 0.613], ["S", "4c", 0.8472, 0.25, 0], ["S", "4d", 0.1947, 0.1904, 0.25]], "relaxed_in": "r²SCAN", "starting_structure": "a calculated one from the Open Quantum Materials Database"}, "ground_state": {"method": "r²SCAN", "program": "dft", "energy_above_hull_meV_per_atom": 62, "magnetic_order": "none"}, "notes_on_the_results": {"notes": ["By Löwdin's projections, Sb1's valence shell holds 1.78 s and 1.87 p electrons, of which the p orbital along the axis of Vzz holds 0.79 electrons, and the two across it 0.54 each on average; Sb2's valence shell holds 1.81 s and 2.08 p electrons, of which the p orbital along the axis of Vzz holds 0.89 electrons, and the two across it 0.60 each on average. These counts move charge from anions to cations, so they compare only between sites with like neighbours, and to about 0.03 electron. In our tests such counts followed large changes of a gradient, but not always those of about 10%. In a few test crystals an s electron was worth about −19 mm/s of shift, and a p electron +1."]}, "run_times": {"this_property": ["r²SCAN single point with electric field gradients (32 atoms, 72 k-points): 22 s on 16 vCPUs (AMD EPYC).", "r²SCAN single point (32 atoms, 72 k-points): 40 s on 16 vCPUs (Intel Xeon).", "Together these used 17 vCPU-minutes."]}}